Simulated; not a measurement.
{"formula": "Tl2CdSnTe4", "space_group": "I-42m", "property": "surface energy and band edges", "of": {"face": "(2 1 1)", "terminations": ["Te, with Cd (out of TlCd) at 0.95 Å and TlSn at 2.63 Å beneath it as cut", "Tl (out of TlCd), with Te at 0.27 Å, Te at 0.67 Å and Te at 1.48 Å beneath it as cut"]}, "method": {"name": "r²SCAN+rVV10 on a slab", "program": "dft"}, "notes": ["The cut isn't flat, but goes round some atoms.", "The cut breaks 15.5 Tl–Te (3.57 to 3.64 Å) and 2.6 Cd–Te (2.87 Å) bonds per nm², besides 1.3 Tl–Tl (3.61 Å) contacts, for the two new faces together.", "The slab's two sides differ, so its energy and stress are their means, and any pair of numbers is in the order of the terminations.", "The slab is bare and stoichiometric. A learned potential (PET-OMat) chose its cut.", "The values leave out spin–orbit coupling.", "The remaining notes are on the crystal's structure and ground state.", "Without spin–orbit coupling, a narrow gap in r²SCAN+rVV10 of a compound of Sb, Te, Hg or Tl can be too wide as well as too narrow."], "caution": "Some of these results are doubtful; see the notes after them.", "structure": {"cell": {"a": 8.507, "c": 7.221}, "sites": [["Tl", "4c", 0, 0.5, 0], ["Cd", "2a", 0, 0, 0], ["Sn", "2b", 0, 0, 0.5], ["Te", "8i", 0.1807, 0.1807, 0.2595]], "relaxed_in": "r²SCAN+rVV10", "starting_structure": "a measured one from the Crystallography Open Database", "slab": {"atoms": 48, "thickness_A": 20.2, "surface_cell": {"a": 7.02, "b": 11.16, "gamma": 97.4}}}, "values": {"mean_surface_energy_J_per_m2": null, "ionisation_energy_eV": null, "electron_affinity_eV": null}, "ground_state": {"method": "r²SCAN+rVV10", "program": "dft", "energy_above_hull_meV_per_atom": 0, "magnetic_order": "none"}, "notes_on_the_results": {"notes": ["As cut, the slab has an electric field inside, from a polar cut or from charge that passes between its sides, and it wasn't relaxed. Another termination of this face needn't have one. Such a field tilts a slab's levels, and makes its energy depend on its thickness. So its figures are unreliable, and none is given as a value."], "on_the_method": {"known_error": "None applies, since it gives no value."}}, "run_times": {"this_property": ["The learned potential PET-OMat, first guess at the structure, which DFT may not use (8 atoms): 10 s on 4 vCPUs (AMD EPYC).", "The learned potential PET-OMat, screening and relaxations of candidate slabs, 4 runs (at most 128 atoms): from 41 s (1 face) to 3.3 min (12 faces) on 16 vCPUs (Intel Xeon), summing to 6.8 min.", "r²SCAN+rVV10 relaxation in a fixed cell, 3 runs (cell with vacuum): from 43 s (24 atoms, 12 k-points, 5 steps) to 3.8 min (40 atoms, 12 k-points, 4 steps) on 4 vCPUs, summing to 7.9 min.", "r²SCAN+rVV10 relaxation in a fixed cell (32 atoms, 16 k-points, cell with vacuum, 4 steps): 6 s on one H100 GPU.", "r²SCAN+rVV10 single point, 11 runs: from 10 s (8 atoms, 128 k-points) to 3.9 min (40 atoms, 16 k-points, cell with vacuum) on 4 vCPUs, summing to 18 min.", "r²SCAN+rVV10 single point, 7 runs: from 17 s (24 atoms, 9 k-points, cell with vacuum) to 5.8 min (48 atoms, 40 k-points, cell with vacuum) on 16 vCPUs, summing to 17 min.", "r²SCAN+rVV10 single point with band energies (40 atoms, 16 k-points, bands at 16 k-points, cell with vacuum): 83 s on 16 vCPUs (Intel Xeon).", "r²SCAN+rVV10 single point with band energies, 2 runs: 12 s (8 atoms, 4×4×4 k-mesh, bands at 1 k-point) and 3.5 min (32 atoms, 16 k-points, bands at 20 k-points, cell with vacuum) on 4 vCPUs (Intel Xeon).", "HSE06 single point with band energies (8 atoms, 4×4×4 k-mesh, bands at 5 k-points): 63 s on 16 vCPUs (AMD EPYC).", "HSE06 single point, 2 runs (24 atoms, cell with vacuum): 81 s (6 k-points) and 2.0 min (9 k-points) on 16 vCPUs (Intel Xeon).", "Together these used 9.9 vCPU-hours and 6 s of an H100.", "These runs were for 5 cuts of its faces together."]}}